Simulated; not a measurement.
{"material": "amorphous Zn₇₆In₂₄ oxide", "family": "amorphous oxide semiconductors", "design": {"base": "Zn", "second": "In", "second_percent": 24, "third": null, "third_percent": 0, "fourth": null, "fourth_percent": 0}, "nominal_atomic_percent": {"In": 11.32, "O": 52.83, "Zn": 35.85}, "method": "One cell of this glass, which learned potentials quenched from the melt and DFT then relaxed. One cell's values scatter about the glass's. Springs kept the hot anions from pairing. So fast a quench leaves more disorder than a real glass has, and the composition may really crystallise or unmix. VASP then calculated the cells in r²SCAN+rVV10 at one k-point, without spin. A cell counts as relaxed if no force is over 0.15 eV/Å. A learned potential proposes how the ions follow a strain or a field, and directions in which it slides are pinned. That can leave one cell's modulus a fifth too high. The moduli are Voigt's averages, an upper bound. Neighbours are counted within 1.32 times the cation's usual distance to its three nearest anions, and their means are over the cations. The mean bond length averages each kind of bond's median. The formation energy is from the elements' crystals and molecules, whose runs had their own cutoff and k-meshes, with no correction. The electrons' responses are plain r²SCAN's. ε∞ is from our DFT code, by perturbation theory on a 3×3×3 mesh, with the cells as VASP had relaxed them. The ions' part of κ is VASP's, with Born charges from a finite field at one k-point. The spectrum is VASP's, of independent electrons on a 3×3×3 mesh, with the empty bands raised by HSE06's shift. Tauc's line is fitted where α is 30,000 to 200,000 per cm, and no gap is given where it ends well below the cells' lowest transitions. The index is at 633 nm, from our DFT code's ε∞, with that spectrum's dispersion.", "check_against_measurements": {"summary": "Against measurements on dense films and bulk glasses of oxides and oxynitrides, this method's mean error, and its root-mean-square error in a change, were: density 1% low and 5% (45 cases); Young's modulus 18% low and 21% (29 cases); index 1% high and 3% (34 cases); dielectric constant κ 3% low and 37% (76 cases); Tauc gap 13% low and 23% (31 cases, and 1 with no value). Over amorphous materials of all sorts, they were 1% high and 2% for 50 bond lengths, and 1% high and 13% for 53 coordination numbers. No formation energy or thermal conductivity was compared. Those cases had ε∞ from VASP's finite field at one k-point, so the index and κ with our DFT code's ε∞ haven't been compared with measurements.", "properties": {"density": {"bar": "met", "least_change_taken_as_resolved": "12%"}, "Young's modulus": {"bar": "missed, with an error in a change of 21% (23% among films), against a bar of 11% and 64% for predicting no change", "least_change_taken_as_resolved": "26%"}, "refractive index": {"bar": "missed, with an error in a change of 4.1% among films, against a bar of 3.5% and 19% for predicting no change", "least_change_taken_as_resolved": "7%"}, "dielectric constant κ": {"bar": "missed, with an error in a change of 37% (45% among films), against a bar of 15% and 90% for predicting no change", "least_change_taken_as_resolved": "57%"}, "mean bond length": {"bar": "missed, with an error in a change of 2.7% among films, against a bar of 2% and 22% for predicting no change", "least_change_taken_as_resolved": "4%"}, "mean coordination number": {"bar": "missed, with an error in a change of 13% (15% among films), against a bar of 10% and 69% for predicting no change", "least_change_taken_as_resolved": "17%"}}}, "atoms_in_the_cell": {"In": 12, "O": 55, "Zn": 37}, "density_g_per_cm3": 6.066, "youngs_modulus_gpa": 103.179, "mean_coordination": 4.367, "mean_bond_length_angstrom": 2.03, "formation_energy_ev_per_atom": -1.612, "static_dielectric_constant": 13.516, "refractive_index": 2.233, "bulk_modulus_gpa": 109.815, "shear_modulus_gpa": 38.402, "electronic_dielectric_constant": 4.53, "hse06_gap_between_levels_at_gamma_ev": 2.171, "failures": [], "structure_from_the_learned_potential": {"cubic_cell_side_angstrom": 10.895, "positions_angstrom": {"In": [[1.948, 0.866, 0.153], [4.103, 3.496, 3.648], [0.575, 6.494, 0.301], [4.513, 0.086, 1.547], [7.324, 0.014, 7.166], [9.908, 9.294, 2.71], [8.165, 8.077, 5.403], [8.047, 4.395, 10.791], [9.33, 0.997, 4.917], [0.719, 3.616, 5.585], [1.356, 1.147, 3.413], [8.585, 7.446, 8.621]], "O": [[6.822, 4.889, 6.469], [2.373, 7.167, 8.809], [2.495, 7.429, 0.638], [0.838, 5.63, 4.891], [6.426, 3.215, 9.861], [10.499, 2.54, 4.112], [6.367, 0.143, 0.506], [3.01, 4.867, 2.356], [3.513, 10.281, 10.564], [2.465, 7.916, 3.531], [0.013, 8.426, 1.094], [2.628, 10.817, 4.839], [7.511, 1.041, 3.396], [5.037, 9.853, 3.244], [4.484, 5.15, 10.726], [3.333, 2.109, 9.97], [0.879, 2.198, 1.432], [10.195, 9.183, 8.825], [2.76, 0.512, 7.565], [8.52, 0.854, 8.757], [1.883, 3.677, 7.363], [7.906, 1.953, 6.278], [9.607, 0.099, 0.942], [4.722, 2.59, 5.674], [8.161, 10.145, 5.29], [4.784, 2.221, 1.831], [6.662, 7.05, 4.316], [2.363, 10.743, 1.978], [6.218, 3.872, 3.633], [10.069, 3.986, 7.084], [5.493, 7.476, 1.167], [7.309, 5.867, 9.37], [10.752, 10.683, 3.88], [5.904, 0.093, 8.757], [0.538, 1.189, 9.585], [8.927, 4.863, 4.16], [3.879, 5.19, 5.014], [7.327, 8.641, 7.355], [4.379, 5.208, 7.912], [1.463, 4.71, 10.298], [7.953, 5.76, 1.471], [5.086, 8.234, 9.194], [9.557, 3.377, 9.756], [10.756, 0.817, 6.59], [7.853, 9.001, 2.372], [10.389, 6.459, 9.366], [7.982, 8.572, 10.347], [10.872, 5.127, 1.828], [5.474, 10.539, 6.089], [2.263, 2.766, 4.32], [9.9, 7.761, 4.127], [9.364, 6.879, 6.675], [4.388, 7.888, 5.943], [8.439, 2.871, 1.376], [1.318, 8.505, 6.64]], "Zn": [[5.382, 8.859, 7.303], [3.93, 6.262, 1.372], [5.434, 6.141, 5.648], [6.587, 3.152, 5.496], [1.58, 3.993, 1.325], [10.041, 1.927, 0.201], [10.356, 6.008, 3.441], [1.358, 10.477, 6.286], [3.558, 9.145, 4.509], [3.329, 8.396, 10.058], [2.514, 6.066, 3.951], [6.756, 2.509, 2.352], [6.95, 1.367, 9.88], [8.761, 5.055, 6.113], [7.845, 0.035, 1.742], [3.907, 0.884, 5.974], [6.164, 4.575, 8.314], [1.861, 2.072, 8.373], [0.631, 7.905, 8.433], [9.622, 3.586, 2.739], [6.292, 9.523, 10.073], [4.064, 0.484, 8.972], [0.036, 4.543, 8.856], [5.997, 8.216, 2.891], [1.94, 8.791, 1.933], [3.043, 5.251, 9.312], [9.733, 9.512, 10.653], [9.075, 2.539, 7.893], [6.392, 10.732, 4.39], [0.21, 7.328, 5.659], [4.654, 3.217, 0.004], [7.624, 7.538, 1.017], [3.001, 7.427, 7.066], [7.299, 5.447, 3.269], [10.357, 0.13, 8.333], [3.664, 3.98, 6.598], [5.647, 6.605, 10.134]]}}, "structure_relaxed_by_dft": {"cubic_cell_side_angstrom": 10.859, "positions_angstrom": {"In": [[1.928, 0.847, 0.155], [4.086, 3.483, 3.639], [0.583, 6.462, 0.29], [4.485, 0.078, 1.548], [7.289, 0.007, 7.157], [9.897, 9.265, 2.691], [8.15, 8.054, 5.377], [8.034, 4.387, 10.733], [9.291, 1.006, 4.9], [0.708, 3.598, 5.579], [1.348, 1.144, 3.405], [8.565, 7.43, 8.583]], "O": [[6.814, 4.873, 6.449], [2.355, 7.116, 8.795], [2.492, 7.384, 0.658], [0.833, 5.602, 4.886], [6.412, 3.212, 9.816], [10.464, 2.53, 4.094], [6.34, 0.145, 0.524], [3.006, 4.845, 2.343], [3.498, 10.238, 10.536], [2.374, 7.903, 3.566], [0.009, 8.386, 1.069], [2.617, 10.802, 4.816], [7.493, 1.06, 3.404], [5.001, 9.82, 3.241], [4.482, 5.131, 10.676], [3.313, 2.095, 9.944], [0.871, 2.179, 1.436], [10.158, 9.149, 8.774], [2.735, 0.521, 7.541], [8.498, 0.827, 8.742], [1.874, 3.702, 7.366], [7.878, 1.947, 6.279], [9.598, 0.096, 0.964], [4.716, 2.592, 5.665], [8.143, 10.119, 5.29], [4.747, 2.208, 1.838], [6.645, 7.025, 4.303], [2.346, 10.699, 1.979], [6.186, 3.864, 3.613], [10.039, 3.974, 7.055], [5.477, 7.47, 1.159], [7.295, 5.853, 9.325], [10.716, 10.644, 3.888], [5.885, 0.112, 8.74], [0.526, 1.17, 9.56], [8.893, 4.834, 4.136], [3.867, 5.182, 4.983], [7.293, 8.598, 7.323], [4.365, 5.241, 7.859], [1.457, 4.67, 10.265], [7.903, 5.735, 1.444], [5.062, 8.212, 9.162], [9.529, 3.363, 9.706], [10.737, 0.872, 6.559], [7.832, 8.975, 2.385], [10.339, 6.427, 9.344], [7.956, 8.556, 10.309], [10.823, 5.093, 1.807], [5.449, 10.502, 6.075], [2.252, 2.766, 4.32], [9.872, 7.734, 4.102], [9.364, 6.873, 6.65], [4.367, 7.853, 5.911], [8.398, 2.849, 1.345], [1.351, 8.481, 6.619]], "Zn": [[5.343, 8.816, 7.28], [3.943, 6.228, 1.37], [5.425, 6.115, 5.641], [6.585, 3.14, 5.466], [1.585, 3.966, 1.316], [10.007, 1.918, 0.185], [10.325, 5.98, 3.422], [1.354, 10.445, 6.269], [3.523, 9.109, 4.528], [3.31, 8.355, 10.035], [2.496, 6.046, 3.921], [6.725, 2.509, 2.331], [6.943, 1.367, 9.871], [8.75, 5.055, 6.083], [7.824, 0.047, 1.751], [3.897, 0.891, 5.957], [6.141, 4.557, 8.276], [1.842, 2.084, 8.355], [0.629, 7.862, 8.385], [9.594, 3.555, 2.71], [6.263, 9.497, 10.05], [4.046, 0.472, 8.935], [0.046, 4.531, 8.805], [5.972, 8.194, 2.895], [1.936, 8.756, 1.93], [3.031, 5.214, 9.278], [9.706, 9.5, 10.601], [9.031, 2.536, 7.874], [6.366, 10.692, 4.374], [0.244, 7.333, 5.611], [4.637, 3.205, 0.005], [7.622, 7.527, 1.02], [3.008, 7.312, 7.047], [7.27, 5.434, 3.248], [10.329, 0.128, 8.281], [3.648, 3.977, 6.574], [5.645, 6.593, 10.096]]}}, "run_times": ["r²SCAN response to a field in our DFT code, 4 runs (95 to 104 atoms): 30 to 38 s each on one H100."]}